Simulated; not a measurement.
{"formula": "Ce5Ir4", "space_group": "Pnma", "property": "Mössbauer parameters", "of": {"nucleus": "193Ir"}, "method": {"name": "r²SCAN", "program": "dft", "known_error": "These runs use the DFT code's usual PAW data, as the ground state did."}, "notes": ["The hyperfine field rests on the calculated magnetic order, leaves out its orbital and dipolar parts, which can be as large, and isn't given as a value. It has hardly been tested at this nucleus, and may be several times off.", "Spin–orbit coupling is left out, which can move the gradients at and beside Ce and Ir. In our tests it moved some heavy elements' by next to nothing, and Bi's in Bi₂Se₃ by over half.", "The gradients are those of the magnetic state, whose order, uneven filling of the orbitals or slight distortion can give a site a gradient or an asymmetry that the structure's symmetry forbids.", "Where the asymmetry is near 1, the signs and Vzz's axis say little.", "The remaining notes are on the crystal's structure and ground state.", "r²SCAN leaves the 4f electron of trivalent Ce at the Fermi level, which can make an insulator a metal. A partly filled 4f shell has several states in r²SCAN, and a calculation can end in one that is up to 0.1 eV per atom above the lowest.", "r²SCAN can give a metal moments that are too large, or that the real one lacks, and can choose the wrong order."], "caution": "The crystal's structure or ground state is in some doubt; see the notes after the results.", "structure": {"cell": {"a": 7.399, "b": 14.782, "c": 7.586}, "sites": [["Ce", "4c", 0.1876, 0.25, 0.0242], ["Ce", "8d", 0.0076, 0.5927, 0.6779], ["Ce", "8d", 0.1547, 0.6208, 0.1653], ["Ir", "4c", 0.0461, 0.25, 0.6297], ["Ir", "4c", 0.3084, 0.25, 0.3682], ["Ir", "8d", 0.1877, 0.0369, 0.9578]], "relaxed_in": "r²SCAN", "starting_structure": "a measured one from the Crystallography Open Database"}, "values": {"sites": {"Ir1": {"isomer_shift_mm_per_s": 2.68, "quadrupole_splitting_mm_per_s": -4.0, "Vzz_1e21_V_per_m2": -25.7, "asymmetry": 0.21, "Vzz_axis": "at 20° to its shortest bond (to Ir)", "contact_hyperfine_field_T": null}, "Ir2": {"isomer_shift_mm_per_s": 2.7, "quadrupole_splitting_mm_per_s": 4.6, "Vzz_1e21_V_per_m2": 26.1, "asymmetry": 0.96, "Vzz_axis": "towards a neighbouring Ce", "contact_hyperfine_field_T": null}, "Ir3": {"isomer_shift_mm_per_s": 2.86, "quadrupole_splitting_mm_per_s": 3.74, "Vzz_1e21_V_per_m2": 24.0, "asymmetry": 0.23, "Vzz_axis": "at 36° to its shortest bond (to Ce)", "contact_hyperfine_field_T": null}}, "mean_isomer_shift_mm_per_s": 2.77}, "ground_state": {"method": "r²SCAN", "program": "dft", "energy_above_hull_meV_per_atom": 9, "magnetic_order": "ferromagnetic", "kind_of_order_is_decided_in_this_method": false}, "notes_on_the_results": {"notes": ["The parameters are for atoms at rest. Velocities are for the γ ray of 73 keV. The splitting has the sign of eQVzz, for the ground level's tabulated quadrupole moment Q of +751 mb (Stone, IAEA, INDC(NDS)-0833, 2021). A site's number counts its element's sites in the structure's order.", "At Ir1 the calculation gives a contact hyperfine field of −14.8 T, counted as positive along the crystal's net spin moment.", "At Ir2 the calculation gives a contact hyperfine field of −17.2 T, counted as positive along the crystal's net spin moment.", "At Ir3 the calculation gives a contact hyperfine field of −16.6 T, counted as positive along the crystal's net spin moment.", "By Löwdin's projections in the DFT code, Ir1's d orbitals hold 8.03 electrons, and dxy + dx²−y² − (dxz + dyz)/2 − dz² is +0.03, with z along the axis of Vzz; Ir2's d orbitals hold 8.05 electrons, and dxy + dx²−y² − (dxz + dyz)/2 − dz² is +0.03, with z along the axis of Vzz; Ir3's d orbitals hold 8.04 electrons, and dxy + dx²−y² − (dxz + dyz)/2 − dz² is +0.03, with z along the axis of Vzz. These counts move charge from anions to cations, so they compare only between sites with like neighbours, and to about 0.03 electron. A positive imbalance makes Vzz more positive, but uneven p orbitals, which aren't counted, often outweigh it.", "The isomer shift is against Ir metal, from the density at the nucleus by a straight line that is fitted to the measured shifts of 7 sites. So few sites make the known error itself unsure, and five of them are complex ions, which we calculated in salts of our own choice.", "The remaining notes are on the crystal's structure and ground state.", "The magnetic order is undecided, since the lowest states are too close to rank with confidence."]}, "run_times": {"this_property": ["r²SCAN single point with electric field gradients (36 atoms, 144 k-points, spin-polarised): 24 min on 16 vCPUs (Intel Xeon).", "r²SCAN single point with electric field gradients on a coarser k-mesh as a check (36 atoms, 64 k-points, spin-polarised): 8.6 min on 16 vCPUs (Intel Xeon).", "r²SCAN single point, with its SCF unconverged (36 atoms, 120 k-points, spin-polarised): 24 min on 16 vCPUs (Intel Xeon).", "r²SCAN single point (36 atoms, 120 k-points, spin-polarised): 31 min on 32 vCPUs (AMD EPYC).", "Together these used 32 vCPU-hours."]}}